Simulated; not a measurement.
{"formula": "Y5AlGe5", "space_group": "Cmcm", "property": "relaxed structure and formation energy", "method": {"name": "r²SCAN", "program": "dft", "known_error": "On alloys and other crystals with few anions or none in our tests, it missed measured formation enthalpies by 0.05 eV per atom and volumes by 1.5% on average. Its competing phases and elements may have used any of our builds. Put on one zero, their energies agreed within 0.13 meV per atom in nine of ten, but about one magnetic run in fifty ended in another state."}, "notes": ["A learned potential took the relaxation's first steps, and DFT finished it. No distortion of lower symmetry was looked for, except any that an order of spins or orbitals brings, so the crystal may be unstable against one.", "The hull is built from a list of measured and predicted phases of these elements, in the same method. Most of those were relaxed by a learned potential and then loosely by DFT, which in a few left the potential's cell as it was.", "In our tests the cohesive energies of 22 transition metals missed by 0.4 eV per atom on average, and a compound carries its elements' errors in proportion.", "The states at the Fermi level are averaged over about 0.1 eV.", "A label such as Y1 counts that element's sites, in the structure's order.", "The formation energy is relative to hcp Y (ferromagnetic in r²SCAN, unlike the real metal; the moments lower that metal by about 40 meV per Y atom), fcc Al and diamond Ge.", "Our list of phases has no other structure of this formula, so none was compared."], "structure": {"cell": {"a": 4.191, "b": 10.663, "c": 21.749}, "sites": [["Y", "4c", 0, 0.2975, 0.25], ["Y", "8f", 0, 0.019, 0.1563], ["Y", "8f", 0, 0.3012, 0.064], ["Al", "4a", 0, 0, 0], ["Ge", "4c", 0, 0.5726, 0.25], ["Ge", "8f", 0, 0.2564, 0.6588], ["Ge", "8f", 0, 0.4089, 0.5639]], "relaxed_in": "r²SCAN", "before_relaxation": {"source": "a guess, made by putting other elements into another crystal's structure, and relaxing or resizing it with learned potentials", "space_group": "Cmcm", "cell": {"a": 4.208, "b": 10.648, "c": 21.677}, "sites": [["Y", "4c", 0, 0.2923, 0.25], ["Y", "8f", 0, 0.0126, 0.1557], ["Y", "8f", 0, 0.2955, 0.0637], ["Al", "4a", 0, 0, 0], ["Ge", "4c", 0, 0.5689, 0.25], ["Ge", "8f", 0, 0.2623, 0.6585], ["Ge", "8f", 0, 0.4121, 0.5639]]}}, "values": {"formation_energy_eV_per_atom": -0.903, "energy_above_hull_meV_per_atom": 5, "cohesive_energy_eV_per_atom": 4.87, "band_gap_eV": 0.0, "states_at_fermi_level_per_eV_per_atom": 0.45, "unenhanced_sommerfeld_coefficient_mJ_per_K2_per_mol_of_atoms": 1.06, "density_g_per_cm3": 5.7, "volume_Å3_per_atom": 22.09, "magnetic_order": "none", "dimensions_of_bonding": 3, "is_polar": false, "nearest_neighbours_Å": {"Ge–Ge": 2.63, "Al–Ge": 2.7, "Y–Ge": 2.93}, "neighbours": {"Y1": "7 Ge (1 at 2.93, 4 at 2.94 and 2 at 3.18 Å) and 2 Y at 3.60 Å", "Y2": "7 Ge at 2.94 to 3.18 Å, 1 Al at 3.40 Å and 6 Y at 3.60 to 3.76 Å", "Y3": "6 Ge at 3.00 to 3.09 Å, 3 Al (2 at 3.29 and 1 at 3.50 Å) and 5 Y (1 at 3.62, 2 at 3.65 and 2 at 3.72 Å)", "Al": "4 Ge at 2.70 Å and 8 Y (4 at 3.29, 2 at 3.40 and 2 at 3.50 Å)", "Ge1 and Ge2": "2 Ge at 2.63 to 2.69 Å and 7 Y at 2.93 to 3.18 Å", "Ge3": "1 Ge at 2.63 Å, 2 Al at 2.70 Å and 6 Y at 3.00 to 3.09 Å"}, "lowest_mixture_of_other_formulas": [{"formula": "YGe", "space_group": "Cmcm", "share_of_atoms": 0.727, "formation_energy_eV_per_atom": -0.977, "structure_is_from": "the Materials Project"}, {"formula": "YAlGe", "space_group": "Cmcm", "share_of_atoms": 0.273, "formation_energy_eV_per_atom": -0.724, "structure_is_from": "the Materials Project"}], "energy_above_that_mixture_meV_per_atom": 5}, "notes_on_the_results": {"notes": ["The relaxed crystal is itself among the listed phases, one built by analogy with a form of Y₅Co₅Ga.", "No lower state came from starting with parallel or opposed spins."]}, "run_times": {"relaxation_and_ground_state": ["The learned potential PET-MAD, first guess at the structure, which DFT may not use (22 atoms): 9 s on 4 vCPUs (AMD EPYC).", "r²SCAN single point, 2 runs (22 atoms): 16 s (80 k-points, light settings) and 23 s (24 k-points, spin-polarised) on 4 vCPUs (AMD EPYC).", "r²SCAN single point, 11 runs: from 17 s to 29 s (both of those: 22 atoms, 80 k-points, spin-polarised, light settings) on 16 vCPUs (AMD EPYC), summing to 3.9 min.", "r²SCAN relaxation (22 atoms, 80 k-points, 5 steps): 20 s on 16 vCPUs (AMD EPYC).", "r²SCAN single point with band energies (22 atoms, 120 k-points, bands at 134 k-points): 37 s on 16 vCPUs (AMD EPYC).", "Together these used 81 vCPU-minutes."]}}